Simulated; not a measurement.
{"formula": "ScPtP", "space_group": "P-62m", "property": "Bader charges", "method": {"name": "r²SCAN, with Bader's analysis of the density", "program": "our DFT code", "known_error": "In our tests on over 100 crystals, our DFT code's and VASP's mean charges of an element differed by 0.01 e in the median, and by about 0.3 e at most, in perchlorates, where our DFT code's match a calculation with all the electrons."}, "notes": ["Sites are numbered by element in the order of the structure's list, and are given only where an element's atoms differ by 0.05 e or more.", "A Bader charge is not an oxidation state: in a salt it's usually smaller, and in an alloy it also counts how the atoms share the space.", "Our own script averages the atoms' charges, and gives any maximum of the density on a bond between two like atoms of a non-metal or metalloid to those atoms.", "Electrons between the atoms, as in an electride, count as an atom's unless the density has a maximum there.", "The values leave out spin–orbit coupling."], "caution": "The crystal's structure or ground state is in some doubt; see the notes after the results.", "values": {"mean_charges_e": {"Sc": 1.65, "Pt": -0.83, "P": -0.82}, "charges_of_unlike_sites_e": {"P1": -0.65, "P2": -0.9}, "mean_basin_volumes_Å3": {"Sc": 10.1, "Pt": 20.3, "P": 17.3}}, "structure": {"cell": {"a": 6.571, "c": 3.824}, "sites": [["Sc", "3f", 0.4026, 0, 0], ["Pt", "3g", 0.7278, 0, 0.5], ["P", "1a", 0, 0, 0], ["P", "2d", "1/3", "2/3", 0.5]], "relaxed_in": "r²SCAN", "starting_structure": "a calculated one from the Open Quantum Materials Database"}, "ground_state": {"method": "r²SCAN", "program": "our DFT code", "energy_above_hull_meV_per_atom": 21, "magnetic_order": "none"}, "notes_on_the_results": {"notes": ["The remaining notes are on the crystal's structure and ground state.", "The crystal lies 21 meV per atom above another structure of this formula, one from the Materials Project in space group Pnma.", "Spin–orbit coupling takes the ground state's density of states at the Fermi level from 0.13 to 0.16 per eV per atom."]}, "run_times": {"this_property": ["Our DFT code, r²SCAN single point with Bader charges (9 atoms, 832 k-points): 44 s on 4 vCPUs (Intel Xeon)."]}}